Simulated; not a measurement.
{"formula": "Sm4O4Se3", "space_group": "Amm2", "property": "infrared spectrum", "method": {"name": "r²SCAN, from the harmonic vibrations at Γ and the Born charges", "program": "our DFT code", "known_error": "In our tests of r²SCAN on 200 measured infrared and Raman lines of 41 crystals, half of the frequencies were within 1.6% and nine in ten within 7%, soft ones worst, but no intensity was compared with a measurement; none of those tests used our PAW files with 4f in the core."}, "notes": ["By symmetry, the optical modes are 3A2, seen in Raman spectra alone; and 10A1 + 10B1 + 7B2, seen in both Raman and infrared spectra.", "Only a few kinds of bond are examined in naming a mode's motion, so it may also stretch others.", "The lines are at their harmonic, transverse frequencies. Stability away from Γ wasn't calculated. Intensities are areas, averaged over directions and for a mole of the formula as it's written. A relative one has the largest as 100, and is null where symmetry forbids the line. Brackets give the direction of the field that is absorbed. Only the main shares of the kinetic energy are given.", "The remaining notes are on the crystal's structure and ground state.", "Sm is calculated as trivalent, with its 4f electrons held in the core, so their moment and levels are left out. Its PAW file is pslibrary's, regenerated with an added f projector that was set by agreement with VASP.", "Sm's empty 4f level may really lie below the conduction band, and narrow the gap.", "The gap in r²SCAN is typically 20 to 30% too narrow, by our tests."], "values": {"infrared_active_lines": 27, "strongest_line_cm-1": 347, "its_intensity_km_per_mol": 2266, "total_intensity_km_per_mol": 7889, "highest_polar_longitudinal_frequency_cm-1": 533, "lines": [{"frequency_cm-1": 49, "symmetry": "B1 (∥ a)", "relative_intensity": 6, "raman_active": true, "kinetic_energy": "Se 71%, Sm 26%"}, {"frequency_cm-1": 69, "symmetry": "B2 (∥ b)", "relative_intensity": 0, "raman_active": true, "kinetic_energy": "Se 84%, Sm 15%"}, {"frequency_cm-1": 90, "symmetry": "A1 (∥ c)", "relative_intensity": 0, "raman_active": true, "kinetic_energy": "Sm 69%, Se 26%"}, {"frequency_cm-1": 91, "symmetry": "B1 (∥ a)", "relative_intensity": 0, "raman_active": true, "kinetic_energy": "Sm 83%"}, {"frequency_cm-1": 98, "symmetry": "A2", "relative_intensity": null, "raman_active": true, "kinetic_energy": "Sm 74%, Se 24%"}, {"frequency_cm-1": 100, "symmetry": "B2 (∥ b)", "relative_intensity": 10, "raman_active": true, "kinetic_energy": "Se 61%, Sm 37%"}, {"frequency_cm-1": 117, "symmetry": "B2 (∥ b)", "relative_intensity": 2, "raman_active": true, "kinetic_energy": "Sm 71%, Se 28%"}, {"frequency_cm-1": 122, "symmetry": "B1 (∥ a)", "relative_intensity": 11, "raman_active": true, "kinetic_energy": "Se 66%, Sm 34%"}, {"frequency_cm-1": 128, "symmetry": "A1 (∥ c)", "relative_intensity": 6, "raman_active": true, "kinetic_energy": "Se 71%, Sm 29%"}, {"frequency_cm-1": 128, "symmetry": "B2 (∥ b)", "relative_intensity": 0, "raman_active": true, "kinetic_energy": "Sm 99%"}, {"frequency_cm-1": 134, "symmetry": "B1 (∥ a)", "relative_intensity": 4, "raman_active": true, "kinetic_energy": "Sm 70%, Se 30%"}, {"frequency_cm-1": 135, "symmetry": "A2", "relative_intensity": null, "raman_active": true, "kinetic_energy": "Se 76%, Sm 24%"}, {"frequency_cm-1": 141, "symmetry": "A1 (∥ c)", "relative_intensity": 8, "raman_active": true, "kinetic_energy": "Se 71%, Sm 29%"}, {"frequency_cm-1": 150, "symmetry": "B1 (∥ a)", "relative_intensity": 2, "raman_active": true, "kinetic_energy": "Se 80%, Sm 20%"}, {"frequency_cm-1": 184, "symmetry": "A1 (∥ c)", "relative_intensity": 0, "raman_active": true, "kinetic_energy": "Sm 95%"}, {"frequency_cm-1": 186, "symmetry": "B1 (∥ a)", "relative_intensity": 0, "raman_active": true, "kinetic_energy": "Sm 87%"}, {"frequency_cm-1": 192, "symmetry": "A1 (∥ c)", "relative_intensity": 0, "raman_active": true, "kinetic_energy": "Sm 99%"}, {"frequency_cm-1": 220, "symmetry": "A1 (∥ c)", "relative_intensity": 0, "raman_active": true, "kinetic_energy": "Se 98%"}, {"frequency_cm-1": 326, "symmetry": "B1 (∥ a)", "relative_intensity": 78, "raman_active": true, "kinetic_energy": "O 91%", "motion": "stretches Sm–O"}, {"frequency_cm-1": 344, "symmetry": "A1 (∥ c)", "relative_intensity": 2, "raman_active": true, "kinetic_energy": "O 98%", "motion": "stretches Sm–O"}, {"frequency_cm-1": 347, "symmetry": "B2 (∥ b)", "relative_intensity": 100, "raman_active": true, "kinetic_energy": "O 93%", "motion": "stretches Sm–O"}, {"frequency_cm-1": 360, "symmetry": "B1 (∥ a)", "relative_intensity": 29, "raman_active": true, "kinetic_energy": "O 96%", "motion": "stretches Sm–O"}, {"frequency_cm-1": 366, "symmetry": "A1 (∥ c)", "relative_intensity": 3, "raman_active": true, "kinetic_energy": "O 98%", "motion": "stretches Sm–O"}, {"frequency_cm-1": 410, "symmetry": "A2", "relative_intensity": null, "raman_active": true, "kinetic_energy": "O 98%", "motion": "stretches Sm–O"}, {"frequency_cm-1": 416, "symmetry": "B2 (∥ b)", "relative_intensity": 8, "raman_active": true, "kinetic_energy": "O 98%", "motion": "stretches Sm–O"}, {"frequency_cm-1": 443, "symmetry": "A1 (∥ c)", "relative_intensity": 72, "raman_active": true, "kinetic_energy": "O 93%", "motion": "stretches Sm–O"}, {"frequency_cm-1": 470, "symmetry": "B1 (∥ a)", "relative_intensity": 0, "raman_active": true, "kinetic_energy": "O 99%", "motion": "stretches Sm–O"}, {"frequency_cm-1": 487, "symmetry": "B1 (∥ a)", "relative_intensity": 0, "raman_active": true, "kinetic_energy": "O 98%", "motion": "stretches Sm–O"}, {"frequency_cm-1": 493, "symmetry": "B2 (∥ b)", "relative_intensity": 4, "raman_active": true, "kinetic_energy": "O 99%", "motion": "stretches Sm–O"}, {"frequency_cm-1": 514, "symmetry": "A1 (∥ c)", "relative_intensity": 0, "raman_active": true, "kinetic_energy": "O 97%", "motion": "stretches Sm–O"}]}, "structure": {"cell": {"a": 8.408, "b": 3.945, "c": 12.737}, "sites": [["Sm", "2a", 0, 0, 0], ["Sm", "2b", 0.5, 0, 0.0168], ["Sm", "4c", 0.2369, 0, 0.6807], ["O", "2a", 0, 0, 0.5871], ["O", "2b", 0.5, 0, 0.6145], ["O", "4c", 0.2442, 0, 0.0854], ["Se", "2a", 0, 0, 0.3108], ["Se", "4c", 0.3531, 0, 0.3539]], "relaxed_in": "r²SCAN", "starting_structure": "a measured one from the Crystallography Open Database"}, "ground_state": {"method": "r²SCAN", "program": "our DFT code", "energy_above_hull_meV_per_atom": 0, "magnetic_order_without_4f_moments": "none"}, "notes_on_the_results": {"notes": ["The Born charges, as means over directions and each element's atoms, are 4.07 for Sm, −2.82 for O and −1.66 for Se. A line's dipole needn't follow from the mean Born charges, since their principal values run from −5.83 to 0.96 for Se."]}, "run_times": {"this_property": ["Our DFT code, r²SCAN DFPT Γ-point phonons, permittivity and Born charges with their ground state (11 atoms, 96 k-points, 480-point k-mesh for the field's response in a reduced basis): 12 min on 16 vCPUs (AMD EPYC)."]}}